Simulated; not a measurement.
{"formula": "C2H6ClN5", "space_group": "P2_12_12_1", "property": "effective masses", "method": {"name": "r²SCAN+rVV10 without spin–orbit coupling or phonons, as the bare bands' conductivity masses, averaged over each edge's carriers at 300 K", "program": "The DFT code and BoltzTraP2 26.3.1"}, "notes": ["A carrier's mass is the harmonic mean over directions.", "The distance to the next band is the least at one k-point, among the states within 0.1 eV of the edge.", "Values are capped at 50 mₑ. A heavier mass is only rough, and the interpolation's noise can make it far too light.", "Coordinates of k are in the reciprocal axes of the conventional cell.", "The remaining notes are on the crystal's structure and ground state.", "In a crystal of molecules, the gap in r²SCAN+rVV10 was typically 35 to 45% narrower than by G₀W₀ in our tests."], "values": {"electron_mass_mₑ": 7.9, "electron_masses_by_direction_mₑ": {"along a": 2.9, "along b": 43, "along c": "over 50"}, "electron_density_of_states_mass_mₑ": 13, "effective_density_of_conduction_states_at_300_K_per_cm3": 1.2e+21, "conduction_bottom_at": "near k = (0.44, 0, 0)", "distance_to_the_next_conduction_band_eV": 0.0, "hole_mass_mₑ": 6.7, "hole_masses_by_direction_mₑ": {"along b": 3.3, "along a": 12, "along c": 16}, "hole_density_of_states_mass_mₑ": 7.0, "effective_density_of_valence_states_at_300_K_per_cm3": 4.6e+20, "valence_top_at": "Γ", "distance_to_the_next_valence_band_eV": 0.0}, "structure": {"cell": {"a": 5.527, "b": 7.613, "c": 12.926}, "sites": [["C", "4a", 0.1207, 0.0329, 0.3548], ["C", "4a", 0.1365, 0.2116, 0.3451], ["H", "4a", 0.008, 0.5232, 0.3784], ["H", "4a", 0.2056, 0.3399, 0.989], ["H", "4a", 0.1682, 0.6841, 0.6064], ["H", "4a", 0.2363, 0.9261, 0.3307], ["H", "4a", 0.2302, 0.7031, 0.8109], ["H", "4a", 0.211, 0.0258, 0.6236], ["N", "4a", 0.0641, 0.774, 0.1072], ["N", "4a", 0.0868, 0.5036, 0.0937], ["N", "4a", 0.1248, 0.9464, 0.0899], ["N", "4a", 0.1743, 0.3397, 0.0672], ["N", "4a", 0.2026, 0.6507, 0.0683], ["Cl", "4a", 0.1151, 0.3804, 0.8157]], "relaxed_in": "r²SCAN+rVV10", "starting_structure": "a measured one from the Crystallography Open Database"}, "ground_state": {"method": "r²SCAN+rVV10", "program": "dft", "energy_above_hull_meV_per_atom": 370, "magnetic_order": "none"}, "notes_on_the_results": {"notes": ["Electrons, whose edge lies at a point near k = (0.44, 0, 0): 2.89 mₑ along a, 42.6 along b and 81 along c, with a harmonic mean of 7.86. Their density-of-states mass, with all bands and valleys, is 13.4 mₑ. At the edge's own wavevector, the next band lies 0.02 eV higher. Among the states within 0.1 eV of the edge, that vertical distance falls to zero.", "The remaining notes are on the crystal's structure and ground state.", "Its volume ends 5% smaller than in the measured structure from which it began. The calculation leaves out thermal and zero-point expansion."], "on_the_method": {"known_error": "We have no test on crystals of molecules or on bands as narrow as its electrons' and holes', whose masses depend strongly on the functional, and whose real carriers often hop as small polarons."}}, "run_times": {"this_property": ["r²SCAN+rVV10 single point with band energies, 6 runs (56 atoms, 16 k-points): from 9 s (bands at 28 k-points) to 2.9 min (bands at 320 k-points) on 16 vCPUs, summing to 6.8 min.", "BoltzTraP2, band interpolation and Boltzmann transport (56 atoms, 12 bands, 217 irreducible k-points): 5 s on 4 vCPUs (AMD EPYC).", "Together these used 1.8 vCPU-hours."]}}